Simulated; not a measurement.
{"formula": "K3BiO4", "space_group": "P-1", "property": "lattice thermal conductivity", "of": {"temperature_K": 600}, "method": {"name": "the phonons' Boltzmann equation with three-phonon, four-phonon and isotope scattering, and wave-like tunnelling between branches, on forces from r²SCAN", "program": "The DFT code, phono3py 4.13 and FourPhonon 1.3, with our own scripts for the force constants", "known_error": "In our tests near 300 K, some in PBEsol, crystals that were too anharmonic for this method or had imaginary modes came out at 0.3 to 4 times the measured value."}, "notes": ["An element's sites are numbered in the order in which the structure lists them.", "Wavevectors q are in the reciprocal axes of the conventional cell.", "The vibrations are calculated without spin–orbit coupling, which can shift them with such heavy atoms.", "The remaining notes are on the crystal's structure and ground state.", "The gap in r²SCAN is typically 20 to 30% too narrow, by our tests."], "caution": "Some of these results are doubtful; see the notes after them.", "structure": {"cell": {"a": 6.45, "b": 6.606, "c": 7.671, "alpha": 101.11, "beta": 97.25, "gamma": 105.76}, "sites": [["K", "2i", 0.1455, 0.2719, 0.4658], ["K", "2i", 0.1693, 0.2776, 0.9803], ["K", "2i", 0.3361, 0.7314, 0.8334], ["Bi", "2i", 0.3465, 0.8013, 0.3143], ["O", "2i", 0.0559, 0.5602, 0.2711], ["O", "2i", 0.2643, 0.9769, 0.144], ["O", "2i", 0.3167, 0.9459, 0.5735], ["O", "2i", 0.4798, 0.3969, 0.7713]], "relaxed_in": "r²SCAN", "starting_structure": "a measured one from the Crystallography Open Database"}, "values": {"conductivity_W_per_m_K": null}, "ground_state": {"method": "r²SCAN", "program": "dft", "energy_above_hull_meV_per_atom": 0, "magnetic_order": "none"}, "notes_on_the_results": {"notes": ["The conductivity isn't settled, since at 600 K the calculated widths of its phonons are on average 13.9% of their frequencies, and we trust this perturbation theory only up to 8%. Without four-phonon scattering, whose calculated rates are unsure once they are so high, the mean width would be 8.6%. The fitted force constants give no imaginary phonon.", "The solution itself came to 0.73 W/(m K), as a mean over directions. That and the figures below may be far off, and count as no values. In our tests, crystals that were too anharmonic mostly came out at 0.4 to 0.9 times their measured conductivities, but CuI at 4 times. The force constants were fitted to the forces in 142 randomly displaced supercells, with Born charges found by perturbation theory with r²SCAN.", "By direction, the solution came to 0.72 W/(m K) along a, 0.74 along b and 0.67 along c, and its principal values are 0.62, 0.72 and 0.87. The lowest lies 45° from a.", "The heat capacity is 2.10 MJ/(m³ K). In displacements as large as classical thermal motion's, the cubic forces are 29% of the harmonic ones. The strongest bonds set that figure, which says little of a loosely held atom. Over all the modes, most of which carry little heat, the phonons' widths are on average 13.9% of their frequencies, and would be 8.6% without four-phonon scattering. Four-phonon collisions make 27% of the scattering of those that carry the heat.", "Half of the heat is carried by phonons below 34 cm⁻¹, and nine tenths below 162, in a spectrum that reaches 638 and whose widest gap runs from 411 to 515. Half is carried by free paths of over 6.6 nm, in modes that hold 0.53% of the heat capacity. Half is carried by phonons that are faster than 2.1 km/s, and half by those that live longer than 3.0 ps. These medians follow whichever modes still carry the heat, so more scattering can raise them.", "By frequency, in steps of 50 cm⁻¹ from zero, the shares of the heat are 71, 12, 6, 2, 1, 1, 1 and 1%, with 4% above 400. By branch, counted from the lowest at each wavevector, the first 6 carry 23, 32, 21, 2, 2 and 1%, and the other 42 together 20%.", "These are the 8 modes with the largest shares of the heat on this mesh of 441 wavevectors, each with its number of equivalent wavevectors, its frequency, speed and lifetime, and their joint share: branch 3 at q = (1/9, 0, 0), ×2, 26 cm⁻¹, 4.2 km/s, 6.9 ps, 3.1%; branch 2 at q = (1/9, 0, 0), ×2, 15 cm⁻¹, 2.5 km/s, 17 ps, 2.8%; branch 3 at q = (0, 0, 1/7), ×2, 24 cm⁻¹, 3.7 km/s, 7.0 ps, 2.7%; branch 3 at q = (0, 1/7, 0), ×2, 32 cm⁻¹, 3.9 km/s, 5.1 ps, 2.5%; branch 2 at q = (0, 0, 1/7), ×2, 14 cm⁻¹, 2.2 km/s, 17 ps, 2.5%; branch 2 at q = (1/9, −1/7, 0), ×2, 19 cm⁻¹, 2.3 km/s, 12 ps, 2.0%; branch 1 at q = (1/9, 0, 0), ×2, 12 cm⁻¹, 2.0 km/s, 19 ps, 2.0%; branch 3 at q = (0, 1/7, −1/7), ×2, 35 cm⁻¹, 3.7 km/s, 4.2 ps, 1.8%. The modes nearest Γ also stand for the longer waves that the mesh misses, so their shares, and those of the lowest frequencies, depend on the mesh. The four-phonon rates are sampled at random, so the lifetime and share of a mode that is scattered mostly that way can be far off.", "It would be 24% higher without four-phonon scattering, the same with one isotope of each element, and the same by relaxation times, which treat every collision as resisting the flow. Tunnelling between modes gives 48% of it, or 0.36 W/(m K), which is left out of the shares of the heat above. Our own correction for the longest sound waves, which phono3py's mesh samples poorly, gives 8% of the conductivity. In grains of 100 nm, whose walls scatter every phonon, it is 0.69 W/(m K), or 95% as much. That includes 0.36 W/(m K) of tunnelling, which was calculated again with the walls' scattering added to the modes' widths. Of the heat in those grains, tunnelling aside, half is carried below 38 cm⁻¹ and nine tenths below 194, and the lowest three branches carry 73%. With tunnelling, the conductivity within such a grain is 0.68 W/(m K) along a, 0.70 along b and 0.64 along c. Tunnelling isn't calculated again for the mean values without four-phonon scattering and with one isotope of each element, but is held at 0.36 W/(m K).", "By the fitted force constants, the lowest optical mode at Γ is 60 cm⁻¹, with 45% of its kinetic energy on Bi, 35% on K (19% on K1 and 14% on K2) and 21% on O (13% on O4); and the lowest mode of the waves that double the cell, at q = (1/2, 1/2, 0), is 27 cm⁻¹, moving the atoms mostly along c, with 45% of its kinetic energy on Bi, 35% on K (18% on K3 and 12% on K1) and 20% on O. Under 40 cm⁻¹ the fit can be off by tens of cm⁻¹, and can hide a weak instability. A mode can be low because its atoms are heavy, so these shares needn't show which atom is held most loosely.", "At 600 K its phonons are strongly damped. Heat then also shifts their frequencies, which is left out, and can change the value by a third or more.", "A separate calculation of its harmonic spectrum, by frozen waves, found no imaginary mode at its own wavevectors."]}, "run_times": {"this_property": ["Drawing of randomly displaced supercells: 2 s on 4 vCPUs (AMD EPYC).", "r²SCAN single point, 138 runs: from 5 s (64 atoms, 4 k-points) to 36 s (80 atoms, 12 k-points) on 16 vCPUs (AMD EPYC), summing to 34 min.", "r²SCAN single point, 8 runs (48 atoms, 6 k-points): 22 to 26 s each on 4 vCPUs (AMD EPYC), summing to 3.2 min.", "r²SCAN DFPT permittivity and Born charges with their ground state (16 atoms, 60 k-points, further k-points of its own for the field's response): 33 s on 16 vCPUs (AMD EPYC).", "phono3py and FourPhonon, phonon Boltzmann transport with three-phonon scattering and randomly sampled four-phonon processes, after a fit of force constants to given forces (16 atoms, 441 three-phonon q-points): 11 min on 16 vCPUs (AMD EPYC).", "Together these used 12 vCPU-hours."]}}